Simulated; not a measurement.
{"formula": "PbVO3Cl", "space_group": "Pnma", "property": "relaxed structure and ground state", "method": {"name": "PBE+D3", "program": "dft", "in_general": "The crystal is relaxed with density functional theory in a plane-wave PAW code, using PBE+D3, with spin. That is PBE, a GGA functional, with the D3(BJ) correction for dispersion forces. DFT starts from a learned potential's guess (PET-MAD or PET-OMat) where that lies near the starting structure, and from the starting structure too where the guess goes far. A few collinear magnetic orders are tried wherever a moment survives, and the relaxation keeps the starting symmetry unless such an order lowers it. All this is at 0 K, for perfectly ordered crystals, without zero-point energy, spin–orbit coupling or a Hubbard U.", "caveats": ["Spin–orbit coupling, which is left out, may narrow this gap. In our tests on 186 insulators with lead, pooled over methods from PBE and r²SCAN to hybrids and G₀W₀, it took 0.3 eV off the gap in the median, and up to 1.4."]}, "values": {"volume_Å3_per_atom": 16.06, "density_g_per_cm3": 5.89, "formation_energy_eV_per_atom": -1.921, "band_gap_eV": 2.1, "least_direct_gap_eV": 2.21, "magnetic_order": "none"}, "structure": {"cell": {"a": 10.123, "b": 5.278, "c": 7.216}, "sites": [["Pb", "4c", 0.1697, 0.25, 0.1087], ["V", "4c", 0.0272, 0.25, 0.5694], ["O", "4c", 0.1389, 0.25, 0.73], ["O", "8d", 0.0882, 0.0072, 0.3873], ["Cl", "4c", 0.3938, 0.25, 0.4465]], "relaxed_in": "PBE+D3", "starting_structure": "a measured one from the Crystallography Open Database", "before_relaxation": {"space_group": "Pnma", "cell": {"a": 10.022, "b": 5.287, "c": 7.171}, "sites": [["Pb", "4c", 0.1701, 0.25, 0.1154], ["V", "4c", 0.0274, 0.25, 0.5681], ["O", "4c", 0.1401, 0.25, 0.7284], ["O", "8d", 0.0892, 0.0084, 0.3867], ["Cl", "4c", 0.3951, 0.25, 0.447]]}}, "measured": ["Measured at 153 K: a = 10.022 Å, b = 5.287 Å and c = 7.171 Å (Sahin and Emirdag-Eanes, Zeitschrift für Kristallographie - New Crystal Structures 222, 159, 2007; COD 8102966). The relaxed volume is 1.5% larger. In the measured cell, the relaxed fractional coordinates put every atom within 0.05 Å of its measured place."], "notes_on_the_results": {"notes": ["Relaxed PbVO₃Cl: space group Pnma, 24 atoms in the primitive cell, 16.06 Å³ per atom, 5.89 g/cm³", "Neighbours: Pb has 3 O (2 at 2.52 and 1 at 2.75 Å) and 4 Cl (1 at 2.82, 2 at 2.96 and 1 at 3.33 Å) [4 more O at 3.22 to 3.39 Å]. V has 5 O (1 at 1.62, 2 at 1.82 and 2 at 1.94 Å) [VO₅ square pyramid]. O1 has 1 V at 1.62 Å and 1 Pb at 2.75 Å (V–O–Pb 142°). O2 has 2 V at 1.82 and 1.94 Å (100° apart) and 1 Pb at 2.52 Å. Cl has 4 Pb (1 at 2.82, 2 at 2.96 and 1 at 3.33 Å). The shortest V–V distance is 2.88 Å and Pb–V 3.62 Å.", "The strongest bonds, judged by their lengths, form layers, and the shortest contact between those is Pb–O at 3.22 Å.", "DFT ends in this structure both from the starting structure and from a learned potential's guess.", "Formation energy: −1.921 eV per atom, from fcc Pb (space group Fm-3m), bcc V (space group Im-3m), O₂ molecules and Cl₂ molecules.", "Magnetism: no moments survive from a start with parallel spins.", "Band gap (PBE+D3): 2.10 eV, indirect, from the zone-boundary point k = (0, 0.5, 0.5) to the zone-boundary point k = (0.5, 0, 0.5). The least direct gap is 2.21 eV, at a point near k = (0.13, 0, 0). Spin–orbit coupling, which is left out, may narrow this gap. In our tests on 186 insulators with lead, pooled over methods from PBE and r²SCAN to hybrids and G₀W₀, it took 0.3 eV off the gap in the median, and up to 1.4. Here k is in the reciprocal axes of the conventional cell."]}, "run_times": {"this_calculation": ["The learned potential PET-OMat, first guess at the structure, which DFT may not use (24 atoms): 11 s on 4 vCPUs (AMD EPYC).", "PBE+D3 single point, 2 runs (24 atoms, 36 k-points, spin-polarised): 32 to 43 s each on 4 vCPUs.", "PBE+D3 relaxation, 2 runs (24 atoms): 15 s (108 k-points, 2 steps) and 16 s (36 k-points, 8 steps) on 16 vCPUs (Intel Xeon).", "PBE+D3 relaxation (24 atoms, 16 k-points, 6 steps): 16 s on 4 vCPUs (AMD EPYC).", "PBE+D3 single point with band energies, 2 runs (24 atoms, 36 k-points): 7 s (bands at 65 k-points) and 7 s (bands at 47 k-points) on 16 vCPUs (AMD EPYC).", "PBE+D3 single point with band energies (24 atoms, 36 k-points, bands at 22 k-points): 13 s on 4 vCPUs (AMD EPYC).", "s-dftd3, D3 dispersion energies at several volumes (24 atoms): 1 s on 4 vCPUs (AMD EPYC).", "Together these used 20 vCPU-minutes."]}}